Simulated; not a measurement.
{"step": "AlH(CH3)2Cl* + RuCl3* → Ru(CH3)Cl3* + AlH(CH3)Cl*", "face": "RuAl(100)", "about": "Part of a network of reactions for the thermal atomic layer deposition of RuAl on itself. The slab was cut from the crystal at rev-vdW-DF2's lattice (a = 2.993 Å), and is 8.8 Å thick, with its lowest 57% of atoms held and Al outermost. In rev-vdW-DF2 it had the lowest surface energy of 8 endings of 5 low-index faces that aren't polar, each in its smallest cell, at chemical potentials midway between those of the film's equilibria with its two neighbouring solids. In rev-vdW-DF2's tests of this slab with Cl, CO and an adatom, a finer k-mesh than the energies' moved an energy of adsorption by up to 0.02 eV (0.9%), a wider cell (where the site was the same) by 0.02 eV (0.9%), and more held layers by 0.02 eV (1.2%), where the percentages are of those energies' mean size.", "method": "Plane-wave PAW DFT in our DFT code. rev-vdW-DF2 made the structures and vibrations, from starts that learned potentials proposed, and r²SCAN+rVV10, optB88-vdW and RPBE are single points on those structures. optB88-vdW is close kin to rev-vdW-DF2, so their agreement shows little, and RPBE has no dispersion, so it binds large fragments too weakly. A star marks what is adsorbed. Each fragment is alone in its cell on a clean face, where a film that grows is crowded and rough. Energies are electronic, with no zero-point energy unless they say so. The slab is Al48Ru36, with its lowest 48 atoms held, in a cell of 1.07 nm² by 27.5 Å, with a dipole correction. Its k-mesh is 2×2 shifted for structures and 3×3 for energies, which are extrapolated from a Gaussian smearing of 0.2 eV. Each energy had a search for lower electronic states. rev-vdW-DF2's also tested for a magnet, and the other methods have spin only where it found one. Wavenumbers are with the slab held still, so by the reduced mass the stretch of a bond to one of its atoms is too low, by up to about half where that atom is much the lighter. Reactants and products are each at their lowest found, and apart, from runs that aren't among those timed here. Atoms count as bonded within 1.22 times the sum of their covalent radii plus 0.1 Å, and hollows of different stacking aren't told apart.", "search": "The learned potential PET-MAD began 18 scans and 40 guesses with the bonds half made, and refined the lowest, which it also tried at 24 other places. Another learned potential climbed from 32 copies of the lowest tops. DFT tried 2 of the lowest paths, and a lower one may exist. Moves between sites and conformers are taken to be faster than the step. One calculator jumped between all these structures, which is the likely cause of any warning on its trajectory's energy.", "known_errors": ["Against 15 barriers of small molecules on Ru, Rh, Ir and NiAl, derived from measurements (three are those of functionals that match molecular beams, one of them RPBE), the mean absolute error was 0.41 eV (46% of the mean size) in rev-vdW-DF2, 0.50 (55%) in r²SCAN+rVV10, 0.35 (39%) in optB88-vdW and 0.16 (18%) in RPBE. On average rev-vdW-DF2 put the 7 from the gas 0.56 eV (77%) too low, the 5 splittings on the surface 0.29 eV (31%) too low and the 3 recombinations 0.28 eV (22%) too high. In rev-vdW-DF2, 29 differences between them of over 0.2 eV (0.87 on average) were 58% off, and 86% had the right sign. So rev-vdW-DF2 missed our pass mark (0.2 eV and 25%, with differences under 50% off and 85% right in sign). RPBE met it. Trends between faces are barely tested. No measured case had a halogen, a precursor or a large ligand, or was on Mo or a silicide.", "In all 26 whole reactions that were checked against tabulated enthalpies (of metal halides, carbonyls and RuO₄), all four methods put the way from the gaseous precursor to the film too far uphill, by a mean 1.6 to 1.9 eV a molecule (47% to 57% of the mean size). Their spread doesn't show this error, and how it's shared among the steps is unknown.", "A random 162 steps were searched again on PET-MAD alone, about three times as hard and from another seed. In rev-vdW-DF2 its top was over 0.1 eV lower (about 14% of a typical barrier) in 24, and that much higher in 11. Only 10 of the lower ones were converged saddles that lead to the products, and those were at most 0.5 eV lower.", "As a test of the program alone, VASP made r²SCAN+rVV10 single points on the same structures for 1099 steps of smaller fragments without spin. Its barriers differed from our DFT code's by a mean 0.004 eV (0.6% of their mean size), and by at most 0.03."], "outcome": "The top is a saddle that was converged on DFT's forces, with a negative curvature along its mode. DFT relaxations from its two sides gave the structures before and after it. Those could stop at 0.05 eV/Å, so either may be a shelf and no true minimum.", "top_above_the_reactants_eV": {"rev-vdW-DF2": 0.41, "r²SCAN+rVV10": 0.27, "optB88-vdW": 0.46, "RPBE": 0.62, "range": "0.35 eV, 80% of their mean size (0.19 eV without RPBE)"}, "reaction_energy_eV": {"rev-vdW-DF2": -0.3, "r²SCAN+rVV10": -0.44, "optB88-vdW": -0.28, "RPBE": -0.24, "range": "0.20 eV, 63% of their mean size (0.16 eV without RPBE)", "signs": "agree"}, "rates": {"about": "By transition-state theory, at kT/h over the highest in free energy of the top and the two sides, with no tunnelling, diffusion or count of equivalent paths. Where two fragments meet, a constant is per site, and is to be multiplied by both coverages. The adsorbate's atoms vibrate harmonically on a rigid slab, with imaginary modes and those under 50 cm⁻¹ raised to that, which understates the entropy of what is loosely bound.", "°C": [200, 300, 400], "forward": {"rev-vdW-DF2_zero_point_change_to_the_top_eV": 0.06, "rev-vdW-DF2_prefactor_over_the_top_at_300_°C_per_s": "1.1e+12", "log10_rate_constant_per_s": {"rev-vdW-DF2": [7.1, 8.0, 8.6], "r²SCAN+rVV10": [8.5, 9.1, 9.6], "optB88-vdW": [6.6, 7.5, 8.2], "RPBE": [4.8, 6.1, 7.0], "range": [3.7, 3.0, 2.6], "range_without_RPBE": [1.9, 1.6, 1.4]}}, "backward": {"rev-vdW-DF2_zero_point_change_to_the_top_eV": 0.04, "rev-vdW-DF2_prefactor_over_the_top_at_300_°C_per_s": "6.5e+12", "log10_rate_constant_per_s": {"rev-vdW-DF2": [4.9, 6.3, 7.3], "r²SCAN+rVV10": [4.8, 6.2, 7.2], "optB88-vdW": [4.5, 6.0, 7.0], "RPBE": [3.3, 5.0, 6.1], "range": [1.6, 1.3, 1.2], "range_without_RPBE": [0.4, 0.3, 0.3]}}}, "in_rev-vdW-DF2": {"apart": {"AlH(CH3)2Cl*": "Al to 4 Al and 1 Ru; C to 1 Al; Cl to 1 Al; H to 1 Al", "RuCl3*": "Ru to 4 Al and 1 Ru; Cl to 1 Al (×3)", "AlH(CH3)Cl*": "Al to 4 Al and 1 Ru; Cl to 1 Al; H to 1 Al", "Ru(CH3)Cl3*": "Ru to 4 Al; C to 1 Al; Cl to 1 Al (×3)"}, "along_the_path": {"before": {"eV_against_the_top_on_the_structures_mesh": -0.66, "parting_Al1–C6_Å": 1.97, "forming_C6–Ru12_Å": 3.68, "bonded": "Cl to 1 Al (×4); H to 1 Al; Ru to 3 Al"}, "top": {"eV_against_the_top_on_the_structures_mesh": 0.0, "parting_Al1–C6_Å": 3.03, "forming_C6–Ru12_Å": 2.13, "bonded": "Al to 2 Al; Cl to 1 Al (×4); Ru to 3 Al"}, "after": {"eV_against_the_top_on_the_structures_mesh": -0.51, "parting_Al1–C6_Å": 4.09, "forming_C6–Ru12_Å": 2.11, "bonded": "Al to 4 Al and 1 Ru; Cl to 1 Al (×4); H to 1 Al; Ru to 4 Al"}}, "at_the_top": {"bonds_to_the_slab_Å": {"Al1–Al(s)": [2.63, 3.08], "Cl10–Al(s)": [2.45], "Ru12–Al(s)": [2.52, 2.86, 3.1], "Cl13–Al(s)": [2.29], "Cl14–Al(s)": [2.33], "Cl15–Al(s)": [2.3]}, "own_bonds_Å": {"Al1–C2": 1.96, "Al1–Cl10": 2.26, "Al1–H11": 1.81, "Al1–Ru12": 2.73, "C6–Ru12": 2.13, "H11–Ru12": 1.6, "Ru12–Cl13": 2.58, "Ru12–Cl14": 2.42, "Ru12–Cl15": 2.43}, "bader_charge_e": -2.49, "bader_charges_e": {"Al1": 1.91, "C2": -0.72, "C6": -0.19, "Cl10": -0.89, "Ru12": 0.06, "Cl13": -0.75, "Cl14": -0.68, "Cl15": -0.71}, "work_function_eV": {"clean": 3.36, "with_it": 4.38}, "largest_move_of_a_slab_atom_Å": 0.2, "wavenumbers_cm-1": "90i 49 56 63 83 101 112 126 127 133 141 155 159 161 162 179 190 213 217 233 241 259 294 358 410 487 618 629 662 745 777 1138 1179 1185 1386 1394 1407 1413 1993 2916 2922 2987 2995 2999 3023", "structure_Å": "Al1 0.00 0.00 2.22; C2 1.31 -0.96 3.32; H3 1.10 -0.77 4.38; H4 2.35 -0.64 3.12; H5 1.26 -2.05 3.17; C6 -2.18 -0.71 4.20; H7 -3.17 -0.78 4.68; H8 -1.72 0.24 4.51; H9 -1.56 -1.55 4.52; Cl10 0.28 2.22 2.57; H11 -1.14 -1.38 1.93; Ru12 -2.61 -0.79 2.11; Cl13 -5.16 -1.03 2.48; Cl14 -2.66 -3.19 2.42; Cl15 -3.16 1.57 2.35; Al(s) -1.34 -0.36 -0.02; Al(s) 0.39 2.22 0.12; Al(s) -2.87 -2.84 0.13; Al(s) -3.67 1.33 0.12; Al(s) -5.37 -1.16 0.20"}}, "doubts": ["Some of these results are doubtful; see the notes after them."], "notes_on_the_results": {"doubts": ["RuCl3* is 0.34 eV higher in rev-vdW-DF2 in the lowest pose found with no bond past the usual limit.", "The minimum just before the top, with the reactants side by side, lies 0.27 eV below them apart, so the barrier from there is that much higher."]}, "run_times": ["a search for a fragment's poses with the learned potential PET-MAD (95 atoms): 408 s on 16 vCPUs (AMD EPYC).", "a search for a step's saddles with the learned potential PET-MAD (99 atoms): 1,501 s on 16 vCPUs (AMD EPYC).", "rev-vdW-DF2 search for a saddle and its ends in our DFT code, with the learned potential PET-MAD choosing the steps, 2 runs (99 atoms): 779 to 862 s each on 16 vCPUs (AMD EPYC).", "rev-vdW-DF2 relaxation of a slab in our DFT code (84 atoms): 28 s on 16 vCPUs (AMD EPYC).", "rev-vdW-DF2 single point on a slab in our DFT code, with a search for lower electronic states, 3 runs (84 to 99 atoms): 16 to 409 s each on 16 vCPUs (AMD EPYC).", "r²SCAN+rVV10 single point on a slab in our DFT code, with a search for lower electronic states, 2 runs (84 to 99 atoms): 105 to 223 s each on 16 vCPUs (AMD EPYC).", "optB88-vdW single point on a slab in our DFT code, with a search for lower electronic states, 2 runs (84 to 99 atoms): 30 to 76 s each on 16 vCPUs (AMD EPYC).", "RPBE single point on a slab in our DFT code, with a search for lower electronic states, 2 runs (84 to 99 atoms): 25 to 48 s each on 16 vCPUs (AMD EPYC).", "searches for saddles and their ends with a learned potential, and not DFT (99 atoms): 25 s on one shared H100.", "rev-vdW-DF2 force constants of an adsorbate by finite differences in our DFT code, 3 runs (99 atoms): 521 to 595 s each on 16 vCPUs (AMD EPYC)."]}